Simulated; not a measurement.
{"conductor": "CuAl2 (θ phase)", "boundary": "(101)[010] symmetric tilt boundary", "disorientation_deg": 77, "guest": "P in place of Cu", "series": ["The resistance that guests add to the (101)[010] symmetric tilt boundary of CuAl2 (θ phase)", "The resistance that P adds to conductors' grain boundaries"], "method": "Landauer transmission at zero bias between two semi-infinite perfect crystals, from plane-wave PAW DFT in our DFT code, in r²SCAN, PBEsol and LAK (the meta-GGA of Lebeda, Aschebrock and Kümmel), all on one structure. The junction's potential comes from a slab of 81 atoms, with about 15 Å or more of each crystal, k-points that span 38 Å or more, a Gaussian smearing of 0.1 eV and no search for lower electronic states. Each crystal's potential comes from a bulk run of its own. The plane waves fade out smoothly around 450 eV in r²SCAN, 360 eV in PBEsol and 570 eV in LAK. The conductance per area, G, is averaged over the electrons' energies at 300 K, with the atoms at rest, and is summed over 1,755 inequivalent k-points in r²SCAN, which the program refined. With G₁ and G₂ the perfect crystals' ballistic conductances, the specific resistance is 1/G − (1/G₁ + 1/G₂)/2, a formula that takes the arriving electrons' directions to be randomised. 1 fΩ m² is 10⁻¹⁵ Ω m². Those sizes and methods are of the cell with 4.34 guests per nm². The clean boundary has the same cutoffs, in its own repeat.", "structure_found_by": "The clean boundary is flat, ordered and at 0 K. 2,770 trials on interatomic potentials, ranked by the learned potential PET-MAD, proposed its forms, at the crystal's own composition. r²SCAN relaxed the best in a periodic bicrystal, whose boundaries are about 13 Å apart, and this is the lowest that ended soundly, or the simplest that ties with it. It was then set between two perfect crystals at r²SCAN's lattice, which were held at the offset of that bicrystal's grains, and r²SCAN relaxed the 21 Å between them again, in a slab with about 7 Å or more of each. At 1.08 guests per nm², a learned potential proposed the guest's sites, r²SCAN relaxed 5 of them, and the lowest sound one was taken. Each denser cell starts from that site in a smaller repeat, with no new search, so it needn't be the lowest form at its coverage, and whether it would form wasn't calculated. Every cell was relaxed as a bicrystal with guests at one of its two boundaries, whose grains could part and slide, and then between perfect crystals as the clean one was. The guests are an ordered array, and not a random one. The dilute guest had no moment over 0.1 μB, so no cell has spin.", "tests": "On 15 ordered grain boundaries in 11 conductors, 25 Å of each crystal in the slab changed the resistance by at most 0.5%. Relaxing a region about 10 Å thicker around each of those boundaries changed its resistance by at most 2%. As a second code, SIESTA with TBtrans repeated 200 of our smaller ordered boundaries in PBEsol, on the same structures and by the same formula. Of those, 95 had a guest, and 183 were drawn at random. It gave no result on 2 more. Our DFT code's whole resistance differed from SIESTA's by a median 1.3%, and by at most 20%. In seven null tests, in which the guest was the host's own atom in a shaken supercell, the resistance came within 1.5% of the clean boundary's, and our margin for a real change is twice that. Without the refined run, what the guests add in the main method moved by a median 0.2% of the clean boundary's resistance, and by at most 3%, in 51 cells of 19 cases. A null test at copper's coherent twin was then 3.6% off, so without that run the margin is 7% at a boundary that reflects under a tenth.", "lab_check": "We found no usable measurement of what a known amount of an impurity adds to a boundary's resistance. On elemental metals' clean boundaries this method missed its lab check, as in earlier studies, since real polycrystals resisted up to several times as much.", "the_dilute_site": {"about": "In r²SCAN, PBEsol and RPBE, on r²SCAN's structures, scaled to each method's lattice, at a fixed length and at 0 K. A negative energy favours the boundary over the guest's lowest such site in the bulk. In 20 tests, twice the area moved such an energy by about 0.04 eV on average (3 to 6% of the mean size), and by 0.2 eV at most. The lab check above isn't of these energies.", "sort": "in place of Cu", "distance_from_the_boundary's_plane_A": 1.33, "segregation_energy_eV": {"r²SCAN": -0.01, "PBEsol": 0.23, "RPBE": 0.04}}, "by_coverage": [{"guests_per_nm2": 1.08, "guests'_spacing_along_their_rows_and_between_those_A": [9.8, 9.5], "doubts": ["Some of these results are doubtful; see the notes after them."], "results": {"r²SCAN": {"specific_resistance_fOhm_m2": 0.814, "conductance_per_fOhm_m2": 0.5442, "perfect_crystal's_ballistic_conductance_per_fOhm_m2": 0.977, "percent_of_channels_reflected": 44.3, "program's_estimate_of_the_k_sum's_error_in_the_conductance_percent": 0.7}, "PBEsol": {"specific_resistance_fOhm_m2": 0.761, "conductance_per_fOhm_m2": 0.5716, "perfect_crystal's_ballistic_conductance_per_fOhm_m2": 1.01, "percent_of_channels_reflected": 43.5, "program's_estimate_of_the_k_sum's_error_in_the_conductance_percent": 0.8}, "LAK": {"specific_resistance_fOhm_m2": 0.836, "conductance_per_fOhm_m2": 0.5319, "perfect_crystal's_ballistic_conductance_per_fOhm_m2": 0.957, "percent_of_channels_reflected": 44.4, "program's_estimate_of_the_k_sum's_error_in_the_conductance_percent": 0.8}}, "clean_boundary's_specific_resistance_fOhm_m2": {"r²SCAN": 0.669, "PBEsol": 0.637, "LAK": 0.677}, "added_resistance_fOhm_m2": {"r²SCAN": 0.146, "PBEsol": 0.123, "LAK": 0.159}, "added_as_percent_of_the_clean": {"r²SCAN": 22, "PBEsol": 19, "LAK": 23}, "agreement": "All 3 methods with a value have it raise the resistance, by 19% to 23%.", "in_r²SCAN": {"guest's_neighbours_within_1.25_times_its_shortest_bonds_A": {"Al": [2.34, 2.37, 2.47, 2.52, 2.64, 2.74], "Cu": [2.62]}, "widening_over_the_clean_boundary_A": 0.13, "grains'_slide_from_the_start_A": 0.1, "largest_change_in_a_distance_under_3.5_A_from_the_start_A": 0.04, "guest's_Bader_charge_e": "left out, as the program doubted its basins"}, "notes_on_the_results": {"doubts": ["In r²SCAN and PBEsol and LAK this cell or the clean one lacks the second, refined self-consistent run, so their difference is less sure."]}}, {"guests_per_nm2": 4.34, "guests'_spacing_along_their_rows_and_between_those_A": [4.9, 4.7], "doubts": ["Some of these results are doubtful; see the notes after them."], "results": {"r²SCAN": {"specific_resistance_fOhm_m2": 1.04, "conductance_per_fOhm_m2": 0.4839, "perfect_crystal's_ballistic_conductance_per_fOhm_m2": 0.977, "percent_of_channels_reflected": 50.5, "program's_estimate_of_the_k_sum's_error_in_the_conductance_percent": 0.7}, "PBEsol": {"specific_resistance_fOhm_m2": 0.961, "conductance_per_fOhm_m2": 0.5133, "perfect_crystal's_ballistic_conductance_per_fOhm_m2": 1.01, "percent_of_channels_reflected": 49.3, "program's_estimate_of_the_k_sum's_error_in_the_conductance_percent": 0.7}, "LAK": {"specific_resistance_fOhm_m2": 1.08, "conductance_per_fOhm_m2": 0.4697, "perfect_crystal's_ballistic_conductance_per_fOhm_m2": 0.958, "percent_of_channels_reflected": 50.9, "program's_estimate_of_the_k_sum's_error_in_the_conductance_percent": 0.7}}, "clean_boundary's_specific_resistance_fOhm_m2": {"r²SCAN": 0.669, "PBEsol": 0.637, "LAK": 0.677}, "added_resistance_fOhm_m2": {"r²SCAN": 0.374, "PBEsol": 0.323, "LAK": 0.408}, "added_as_percent_of_the_clean": {"r²SCAN": 56, "PBEsol": 51, "LAK": 60}, "agreement": "All 3 methods with a value have it raise the resistance, by 51% to 60%.", "in_r²SCAN": {"guest's_neighbours_within_1.25_times_its_shortest_bonds_A": {"Al": [2.42, 2.57, 2.59, 2.59, 2.67, 2.71], "Cu": [2.46]}, "widening_over_the_clean_boundary_A": 0.48, "grains'_slide_from_the_start_A": 1.34, "largest_change_in_a_distance_under_3.5_A_from_the_start_A": 0.67, "guest's_Bader_charge_e": -2.06}, "notes_on_the_results": {"doubts": ["From its start at the searched site the grains slid by 1.3 Å, and neighbours' distances changed by up to 0.7 Å. So the boundary has changed its form, and the added resistance includes that.", "In r²SCAN and PBEsol and LAK this cell or the clean one lacks the second, refined self-consistent run, so their difference is less sure."]}}], "the_boundary": {"about": "In r²SCAN, for the clean boundary in the periodic bicrystal. A bond joins unlike atoms within 3.2 Å. An atom is disturbed if its neighbours lie, as a root mean square, over a tenth of the shortest bond from their places in either grain. So small an energy is sensitive to the k-points. ", "lattice_constants_A": [6.001, 6.001, 4.8], "energy_J_m2": 0.232, "excess_volume_A3_per_A2": 0.16, "repeat's_area_A2": 23.1, "the_boundary's_plane_is": "a mirror", "disturbed_atoms_per_nm2": 13.0, "net_bonds_missing_per_nm2": 0.0, "shortest_distances_A": {"bicrystal": {"Al–Al": 2.66, "Al–Cu": 2.4, "Cu–Cu": 2.41}, "bulk": {"Al–Al": 2.7, "Al–Cu": 2.56, "Cu–Cu": 2.4}}}, "structure_at_4.34_guests_per_nm2": {"guest's_place_among_the_atoms_between_counted_from_0": 15, "repeat_in_the_plane_A": [[3.0007, 3.8423, 0.0], [-3.0007, 3.8423, 0.0]], "lower_crystal": {"fills_the_heights_below_A": 2.89, "vectors_A": [[3.0007, 3.8423, 0.0], [-3.0007, 3.8423, 0.0], [0.0, 2.9978, 3.7484]], "atoms_A": [["Cu", -6.018, 4.598, 7.576], ["Cu", -6.018, 6.097, 9.45], ["Al", -2.061, 3.103, 7.236], ["Al", -6.973, 3.751, 9.79], ["Al", -5.062, 2.252, 7.916], ["Al", -3.973, 4.601, 9.11]]}, "atoms_between_A": [["Al", 0.95, 3.947, 3.489], ["Cu", -0.011, 1.606, 3.823], ["Al", -2.056, 3.102, 4.171], ["Al", -0.966, 5.45, 5.357], ["Cu", -0.011, 3.099, 5.712], ["Al", 2.035, 4.598, 6.03], ["Al", -2.072, 3.103, 7.22], ["Cu", 0.0, 4.606, 7.575], ["Al", 0.946, 2.243, 7.923], ["Al", 2.033, 4.606, 9.168], ["Cu", -0.016, 6.104, 9.472], ["Al", -1.015, 3.762, 9.745], ["Al", 0.938, 2.206, 10.976], ["Cu", 2.914, 3.774, 11.471], ["Al", 0.914, 5.291, 11.656], ["P", -0.831, 3.57, 12.441], ["Al", 1.507, 3.355, 13.544], ["Al", -1.948, 4.605, 14.328], ["Al", 0.056, 6.064, 15.464], ["Cu", 1.978, 4.584, 15.635], ["Al", -0.045, 3.041, 15.94], ["Al", -1.982, 4.537, 17.236], ["Cu", 1.969, 3.058, 17.56], ["Al", 1.026, 5.388, 17.942], ["Al", -0.079, 3.053, 19.077], ["Cu", -1.046, 5.399, 19.437], ["Al", 2.907, 3.899, 19.773], ["Al", 0.99, 5.393, 20.961], ["Cu", -1.054, 3.896, 21.292], ["Al", 0.983, 2.4, 21.633], ["Al", 2.892, 3.908, 22.819], ["Cu", -1.07, 2.408, 23.165], ["Al", -0.115, 4.755, 23.511]], "upper_crystal": {"fills_the_heights_above_A": 24.095, "vectors_A": [[-3.0007, -3.8423, 0.0], [3.0007, -3.8423, 0.0], [0.0, -2.9978, 3.7484]], "atoms_A": [["Cu", -4.074, 3.065, 17.535], ["Cu", -4.074, 1.567, 19.41], ["Al", -8.03, 4.561, 17.195], ["Al", -3.118, 3.913, 19.75], ["Al", -5.029, 5.412, 17.876], ["Al", -6.119, 3.062, 19.069]]}}, "notes_on_the_results": {"doubts": ["In r²SCAN the guest hardly binds to this boundary, if at all, so it wouldn't gather there. Its site lies 1.3 Å from the plane."]}, "run_times": ["r²SCAN relaxation between two leads, in our DFT code (57 atoms): 10 s on one H200.", "r²SCAN relaxation of a bicrystal and its third vector, in our DFT code (168 atoms): 146 s on 32 vCPUs (Intel Xeon).", "r²SCAN relaxation of a bicrystal and its third vector, in our DFT code (168 atoms): 11 s on one H200.", "r²SCAN relaxation between two leads, in our DFT code, 2 runs (57 to 228 atoms): 36 to 556 s each on 32 vCPUs (AMD EPYC, Intel Xeon).", "r²SCAN transmission in our DFT code (324 atoms): 327 s on one H100.", "PBEsol transmission in our DFT code (324 atoms): 258 s on one H100.", "LAK transmission in our DFT code (324 atoms): 451 s on one H100.", "r²SCAN transmission in our DFT code, 2 runs (81 atoms): 820 to 1,727 s each on 32 vCPUs (Intel Xeon).", "PBEsol transmission in our DFT code, 2 runs (81 atoms): 678 to 2,052 s each on 32 vCPUs (Intel Xeon).", "LAK transmission in our DFT code, 2 runs (81 atoms): 776 to 1,171 s each on 32 vCPUs (AMD EPYC).", "r²SCAN relaxation of a bicrystal and its third vector, in our DFT code, 2 runs (42 atoms): 17 to 37 s each on 16 vCPUs (AMD EPYC)."]}